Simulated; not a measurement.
{"formula": "C10H8N6", "space_group": "P2_1", "property": "orbital make-up of the electronic states", "method": {"name": "r²SCAN+rVV10, with Löwdin's projections of the states", "program": "our DFT code", "known_error": "In our tests on 61 crystals, our DFT code and VASP agreed within 0.05 eV on a centre and 1 point on a share nine times in ten, but another choice of orbitals often changes a share by 10 to 60% of itself, and typically moves a centre by 0.1 eV, or by 0.3 for an early metal's d and 0.7 for a metal's p."}, "notes": ["Our DFT code projects the states on free atoms' orbitals, made orthogonal by Löwdin's method, and our own script averages over energy, so counts and shares are approximate.", "A shell's centre is the mean energy of the middle 80% of its filled states, over all its element's atoms, and its marks are the means around their 10% and 90% points. Its count includes its share of the bonds, so a formally empty shell has one too.", "Energies are from the valence-band top, and states are counted down to −12 eV. A shell may have gaps between its marks, so its centre is a mean and needn't be a level. Weight in a distant band can pull a mark far out, and the centre too.", "The shares of the highest filled and the lowest empty state are means over any states that are degenerate with them. Those within 0.3 eV can differ, since a flatter band nearby can outweigh that state.", "The rest of the states lies in shells that aren't named, such as most elements' outer s, or in no orbital, as between the atoms.", "The remaining notes are on the crystal's structure and ground state.", "In a crystal of molecules, the gap in r²SCAN+rVV10 was typically 35 to 45% narrower than by G₀W₀ in our tests."], "caution": "Some of these results are doubtful; see the notes after them.", "values": {"filled_shells": {"C 2p": {"electrons_per_atom": 2.7, "centre_eV": -4.94, "lower_mark_eV": -9.8, "upper_mark_eV": -0.7}, "H 1s": {"electrons_per_atom": 0.7, "centre_eV": -6.41, "lower_mark_eV": -10.0, "upper_mark_eV": -3.5}, "N 2p": {"electrons_per_atom": 3.3, "centre_eV": -4.65, "lower_mark_eV": -10.5, "upper_mark_eV": -1.4}}, "shares_within_0.3_eV_of_the_valence_band_top_percent": {"C 2p": 79, "N 2p": 21, "the rest": 1}, "shares_within_0.3_eV_of_the_conduction_band_bottom_percent": {"C 2p": 74, "N 2p": 22, "the rest": 4}, "shares_of_the_highest_filled_state_percent": {"C 2p": 80, "N 2p": 20, "the rest": 1}, "shares_of_the_lowest_empty_state_percent": {"C 2p": 73, "N 2p": 22, "the rest": 5}}, "structure": {"cell": {"a": 3.586, "b": 16.303, "c": 7.693, "beta": 96.97}, "sites": [["C", "2a", 0.0444, 0, 0.4845], ["C", "2a", 0.0848, 0.5551, 0.6582], ["C", "2a", 0.0923, 0.5307, 0.8327], ["C", "2a", 0.205, 0.634, 0.6204], ["C", "2a", 0.2132, 0.5844, 0.9669], ["C", "2a", 0.3239, 0.6884, 0.7537], ["C", "2a", 0.3249, 0.6633, 0.9267], ["C", "2a", 0.3621, 0.8001, 0.0704], ["C", "2a", 0.3459, 0.2674, 0.6777], ["C", "2a", 0.3742, 0.1969, 0.7738], ["H", "2a", 0.0039, 0.4696, 0.8656], ["H", "2a", 0.2093, 0.6523, 0.4853], ["H", "2a", 0.2138, 0.5654, 0.1019], ["H", "2a", 0.2127, 0.8332, 0.9617], ["H", "2a", 0.3027, 0.8971, 0.3593], ["H", "2a", 0.217, 0.2766, 0.5448], ["H", "2a", 0.2763, 0.1351, 0.7463], ["H", "2a", 0.4167, 0.7495, 0.7237], ["N", "2a", 0.0145, 0.0117, 0.6534], ["N", "2a", 0.1654, 0.9449, 0.7376], ["N", "2a", 0.2114, 0.9273, 0.4687], ["N", "2a", 0.2854, 0.8938, 0.6283], ["N", "2a", 0.4401, 0.7184, 0.0651], ["N", "2a", 0.4876, 0.8312, 0.2246]], "relaxed_in": "r²SCAN+rVV10", "starting_structure": "a measured one from the Crystallography Open Database"}, "ground_state": {"method": "r²SCAN+rVV10", "program": "our DFT code", "energy_above_hull_meV_per_atom": 249, "magnetic_order": "none"}, "notes_on_the_results": {"notes": ["What a shell has below the lowest energy that is counted, as in the 2s bands of N, O and F, is left out, so its count can be short. That limit may run through a band here, so the marks and centres of H 1s and N 2p may depend on it.", "The remaining notes are on the crystal's structure and ground state.", "Its volume ends 6% smaller than in the measured structure from which it began. The calculation leaves out thermal and zero-point expansion."]}, "run_times": {"this_property": ["Our DFT code, r²SCAN+rVV10 single point with density of states (48 atoms, 84 k-points, 512-point k-mesh for the density of states): 3.1 min on 16 vCPUs (AMD EPYC)."]}}